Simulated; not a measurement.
{"material": "amorphous Fe₅₆Co₂₀B₁₆Si₈", "nominal_atomic_percent": {"B": 16.0, "Co": 20.0, "Fe": 56.0, "Si": 8.0}, "how_its_cells_were_made": "The learned potential PET-OMat-S 1.0 cooled 4 melts of about 100 atoms (starting temperature 2700 to 3000 K) at 74 to 83 K/ps, with its pressure corrected to DFT's, to 45% of their starting temperature, and then to 300 K in a few ps. VASP, in r²SCAN at one k-point, with collinear spin from a ferromagnetic start, then relaxed each glass's atoms and volume at 0 K. So fast a quench leaves more disorder than a real glass has, and the composition may really crystallise or unmix.", "cell": "Number 2 of 4. One cell's values scatter about the glass's.", "atoms_in_the_cell": {"B": 16, "Co": 20, "Fe": 56, "Si": 8}, "structure": {"method": "A learned potential's quench, relaxed in r²SCAN by VASP.", "cubic_cell_side_angstrom": 10.216, "positions_angstrom": {"B": [[6.5, 1.07, 9.86], [0.14, 0.01, 0.98], [0.89, 3.03, 3.78], [9.27, 1.39, 5.34], [2.08, 1.9, 3.1], [0.49, 6.27, 6.16], [1.54, 4.34, 4.84], [5.66, 6.31, 5.77], [2.59, 8.07, 3.46], [7.23, 0.91, 7.22], [3.67, 3.4, 9.44], [0.8, 5.08, 10.03], [0.79, 8.68, 1.05], [6.95, 3.23, 4.5], [4.93, 8.61, 0.41], [8.81, 0.8, 3.58]], "Co": [[1.74, 6.33, 4.56], [1.4, 8.69, 5.22], [9.57, 9.53, 9.29], [6.04, 4.28, 6.45], [7.15, 9.36, 10.02], [0.8, 7.35, 2.62], [4.82, 2.06, 0.23], [0.29, 2.96, 5.75], [3.76, 3.55, 7.43], [5.6, 10.21, 6.5], [6.89, 1.62, 3.19], [2.09, 7.02, 7.14], [2.37, 2.0, 1.06], [9.32, 3.69, 10.13], [3.19, 9.46, 7.09], [9.58, 7.13, 4.61], [8.08, 4.09, 2.12], [8.9, 2.86, 4.0], [5.38, 2.18, 5.25], [3.73, 6.31, 2.93]], "Fe": [[1.65, 4.57, 6.91], [7.35, 5.57, 0.15], [5.03, 10.05, 8.88], [7.47, 9.23, 3.21], [5.43, 4.5, 9.26], [7.53, 9.08, 7.63], [5.25, 8.07, 6.99], [7.44, 0.58, 5.21], [0.07, 1.64, 2.26], [4.56, 6.47, 0.51], [1.58, 1.25, 6.94], [7.71, 4.13, 8.29], [9.03, 4.96, 6.14], [3.44, 8.06, 8.98], [7.37, 7.83, 5.42], [3.61, 5.21, 5.41], [1.79, 9.87, 9.79], [4.5, 5.93, 7.56], [10.07, 4.96, 3.6], [2.82, 2.66, 5.06], [5.9, 0.21, 1.49], [0.84, 7.34, 9.67], [3.17, 0.14, 4.66], [9.55, 7.67, 7.08], [8.23, 1.55, 8.9], [2.63, 4.11, 3.13], [7.1, 2.96, 0.22], [7.27, 5.27, 4.59], [5.76, 7.14, 3.85], [1.65, 3.44, 9.27], [4.14, 1.57, 2.84], [0.78, 0.91, 4.47], [8.94, 8.28, 1.08], [0.77, 3.74, 1.56], [8.38, 0.76, 1.17], [7.25, 6.33, 7.34], [6.49, 7.77, 1.49], [4.41, 8.81, 2.6], [1.98, 9.97, 2.44], [1.98, 5.77, 1.36], [3.05, 1.46, 8.92], [9.94, 3.04, 7.91], [3.78, 7.82, 5.16], [10.05, 5.56, 8.27], [9.43, 0.51, 7.17], [9.62, 5.92, 0.99], [2.75, 7.99, 1.13], [6.03, 7.49, 9.14], [5.02, 4.14, 3.91], [2.75, 5.54, 9.22], [3.86, 4.21, 1.15], [8.2, 6.64, 2.81], [7.94, 2.65, 6.4], [9.36, 9.42, 5.22], [9.9, 9.39, 2.9], [5.85, 2.22, 8.09]], "Si": [[5.74, 3.07, 2.02], [3.91, 1.37, 6.77], [6.04, 5.49, 2.19], [3.67, 0.1, 0.78], [0.31, 1.58, 9.86], [5.48, 10.12, 4.16], [8.52, 7.34, 9.19], [1.06, 9.07, 7.7]]}}, "density": {"method": "The volume that VASP's r²SCAN gave after the learned potential's quench.", "known_error": "Against 31 measured amorphous metals it was 3% high on average, and its root-mean-square error in a change was 9%.", "g_per_cm3": 7.33}}